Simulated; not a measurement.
{"formula": "SrLa8Ir4", "space_group": "C2/m", "property": "orbital make-up of the electronic states", "method": {"name": "r²SCAN, with Löwdin's projections of the states", "program": "our DFT code", "known_error": "In our tests on 61 crystals, our DFT code and VASP agreed within 0.05 eV on a centre and 1 point on a share nine times in ten, but another choice of orbitals often changes a share by 10 to 60% of itself, and typically moves a centre by 0.1 eV, or by 0.3 for an early metal's d and 0.7 for a metal's p."}, "notes": ["Our DFT code projects the states on free atoms' orbitals, made orthogonal by Löwdin's method, and our own script averages over energy, so counts and shares are approximate.", "A shell's centre is the mean energy of the middle 80% of its filled states, over all its element's atoms, and its marks are the means around their 10% and 90% points. Its count includes its share of the bonds, so a formally empty shell has one too.", "Energies are from the Fermi level, and states are counted down to −12 eV, or −17 for La 5d. A shell may have gaps between its marks, so its centre is a mean and needn't be a level. Weight in a distant band can pull a mark far out, and the centre too.", "Densities of states are of both spins, and are converged to about 5%, except beside narrow peaks and in dips. Those at the Fermi level are averaged over about 0.1 eV, so beside a steep edge they take in its tail.", "The rest of the states lies in shells that aren't named, such as most elements' outer s, or in no orbital, as between the atoms. Most metals' empty p shells aren't projected on, so their neighbours' counts and shares take in part of that weight.", "The empty d shell of Sr is projected on for the shares, and not for the counts.", "The d shells of Sr and La are wide enough to take in part of the neighbours' states, so their weight in the filled states and at the Fermi level can be too high.", "The f shell of La is empty in the free atom, so its count is mixed in from other states, and its weight in the filled states and at the Fermi level depends much on the projection.", "These states are calculated without spin–orbit coupling, which would split Ir 5d."], "structure": {"cell": {"a": 20.738, "b": 4.298, "c": 14.174, "beta": 132.36}, "sites": [["Sr", "2a", 0, 0, 0], ["La", "4i", 0.0428, 0, 0.7312], ["La", "4i", 0.2882, 0, 0.9316], ["La", "4i", 0.3356, 0, 0.6491], ["La", "4i", 0.3591, 0, 0.4039], ["Ir", "4i", 0.146, 0, 0.4664], ["Ir", "4i", 0.3364, 0, 0.1786]], "relaxed_in": "r²SCAN", "starting_structure": "a calculated one from the Alexandria database"}, "values": {"filled_shells": {"La 5d": {"electrons_per_atom": 2.1, "centre_eV": -2.15, "lower_mark_eV": -3.6, "upper_mark_eV": -0.3}, "La 4f": {"electrons_per_atom": 0.2, "centre_eV": -2.41, "lower_mark_eV": -3.4, "upper_mark_eV": -0.3}, "Ir 5d": {"electrons_per_atom": 8.0, "centre_eV": -2.88, "lower_mark_eV": -3.5, "upper_mark_eV": -2.4}}, "states_at_the_fermi_level_per_eV_per_atom": 0.81, "mean_states_per_eV_per_atom_in_ranges_from_the_fermi_level": {"−1.5 to 0 eV": 0.62, "−0.3 to 0 eV": 0.74, "0 to 0.3 eV": 0.93, "0 to 1.5 eV": 1.45}, "shares_at_the_fermi_level_percent": {"La 5d": 61, "Sr 4d": 8, "La 4f": 5, "Ir 5d": 4, "the rest": 21}, "states_at_the_fermi_level_per_eV_per_atom_of_its_element": {"Sr 4d": 0.87, "La 5d": 0.81, "La 4f": 0.071, "Ir 5d": 0.1}}, "ground_state": {"method": "r²SCAN", "program": "our DFT code", "energy_above_hull_meV_per_atom": 5, "magnetic_order": "none"}, "notes_on_the_results": {"notes": ["Within 1.5 eV of the Fermi level the density of states, per eV and atom and averaged over about 0.1 eV, is highest (1.79) at +0.90 eV. Within 1.5 eV of the Fermi level it is lowest (0.41) at the lower end of that range."]}, "run_times": {"this_property": ["Our DFT code, r²SCAN single point with density of states, 2 runs (13 atoms, 9×9×9 k-mesh, 16×16×16 k-mesh for the density of states): 7.5 to 9.7 min each on 16 vCPUs (AMD EPYC).", "Of these, the runs added for the analysis of the shells (methods run: r²SCAN) used 2.0 vCPU-hours.", "Of these, the runs added for the analysis of the Fermi level (methods run: r²SCAN) used 2.6 vCPU-hours.", "A calculation may also rest on runs that weren't added for it."]}}